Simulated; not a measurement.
{"formula": "Sn4SbTe5", "space_group": "I4/m", "property": "electric field gradients and quadrupole couplings", "method": {"name": "r²SCAN+rVV10", "program": "dft", "known_error": "In our tests on 74 crystals, 83 quadrupole couplings of various elements lay typically 10% from the measured ones, and within 25% four times in five, though small ones can be far off."}, "notes": ["The gradients are for atoms at rest. Vzz is the tensor's principal value of largest size. A coupling is the size of eQVzz/h, for the isotope's tabulated quadrupole moment Q (Stone, IAEA, INDC(NDS)-0833, 2021). A site's number counts its element's sites in the structure's order.", "Spin–orbit coupling is left out, which can move the gradients at and beside Sn, Sb and Te. In our tests it moved some heavy elements' by next to nothing, and Bi's in Bi₂Se₃ by over half."], "caution": "Some of these results are doubtful; see the notes after them.", "structure": {"cell": {"a": 9.959, "c": 6.342}, "sites": [["Sn", "8h", 0.1998, 0.4007, 0], ["Sb", "2a", 0, 0, 0], ["Te", "2b", 0, 0, 0.5], ["Te", "8h", 0.0989, 0.7024, 0]], "relaxed_in": "r²SCAN+rVV10", "starting_structure": "a calculated one from the Alexandria database"}, "values": {"sites": {"Sn": {"Vzz_1e21_V_per_m2": -2.05, "asymmetry": 0.72}, "Sb": {"Vzz_1e21_V_per_m2": -16.8, "asymmetry": 0.0, "Vzz_axis": "along c (towards a neighbouring Te)", "isotope": "121Sb", "quadrupole_coupling_size_MHz": 220, "highest_NQR_line_MHz": 66.1}, "Te1": {"Vzz_1e21_V_per_m2": 13.5, "asymmetry": 0.0}, "Te2": {"Vzz_1e21_V_per_m2": 7.79, "asymmetry": 0.42}}}, "ground_state": {"method": "r²SCAN+rVV10", "program": "dft", "energy_above_hull_meV_per_atom": 53, "magnetic_order": "none"}, "notes_on_the_results": {"notes": ["At Sb, a coarser mesh of k-points changes the gradient by 8%.", "By Löwdin's projections, Sb's p orbital along the axis of Vzz holds 1.09 electrons, and the two across it 0.93 each on average. These counts move charge from anions to cations, so they compare only between sites with like neighbours, and to about 0.03 electron. In our tests an imbalance of under 0.2 electron followed the gradient poorly.", "At Sn, Te1 and Te2, a coarser mesh of k-points may change the gradient by up to a quarter, or by 0.04 × 10²¹ V/m² where it is small."]}, "run_times": {"this_property": ["r²SCAN+rVV10 single point with electric field gradients, 2 runs (10 atoms): 15 s (640 k-points) and 26 s (1,296 k-points) on 16 vCPUs (AMD EPYC).", "r²SCAN+rVV10 single point (10 atoms, 320 k-points): 15 s on 16 vCPUs (AMD EPYC).", "Together these used 15 vCPU-minutes."]}}